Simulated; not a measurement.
{"formula": "CeSb", "space_group": "P4/mmm", "property": "relaxed structure and formation energy", "method": {"name": "r²SCAN+rVV10", "program": "dft"}, "notes": ["A learned potential took the relaxation's first steps, and DFT finished it. No distortion of lower symmetry was looked for, except any that an order of spins or orbitals brings, so the crystal may be unstable against one.", "The values with spin–orbit coupling rest on a further run, with no atom moved and the spins started along c. All the others leave it out.", "The hull is built from a list of measured and predicted phases of these elements, in the same method. Most of those were relaxed by a learned potential and then loosely by DFT, which in a few left the potential's cell as it was.", "The states at the Fermi level are averaged over about 0.1 eV.", "The formation energy is relative to fcc Ce and rhombohedral Sb.", "A real form can lie above another if it is made at high pressure or temperature. DFT can also misrank two forms, as r²SCAN puts rutile above anatase, and hcp Co above bcc.", "r²SCAN leaves the 4f electron of trivalent Ce at the Fermi level, which can make an insulator a metal. A partly filled 4f shell has several states in r²SCAN, and a calculation can end in one that is up to 0.1 eV per atom above the lowest.", "r²SCAN+rVV10 can give a metal moments that are too large, or that the real one lacks, and can choose the wrong order.", "The moment on Ce is the spin alone, without the orbital moment, which opposes the spin and is usually larger."], "caution": "Some of these results are doubtful; see the notes after them.", "structure": {"cell": {"a": 4.082, "c": 3.475}, "sites": [["Ce", "1a", 0, 0, 0], ["Sb", "1d", 0.5, 0.5, 0.5]], "relaxed_in": "r²SCAN+rVV10", "before_relaxation": {"source": "a calculated one from the Materials Project", "space_group": "P4/mmm", "cell": {"a": 4.072, "c": 3.379}, "sites": [["Ce", "1a", 0, 0, 0], ["Sb", "1d", 0.5, 0.5, 0.5]]}}, "values": {"formation_energy_eV_per_atom": -1.119, "energy_above_hull_meV_per_atom": 245, "cohesive_energy_eV_per_atom": 4.69, "band_gap_eV": 0.0, "states_at_fermi_level_per_eV_per_atom": 0.7, "unenhanced_sommerfeld_coefficient_mJ_per_K2_per_mol_of_atoms": 1.65, "density_g_per_cm3": 7.51, "volume_Å3_per_atom": 28.95, "magnetic_order": "antiferromagnetic", "kind_of_order_is_decided_in_this_method": false, "net_moment_μB_per_formula_unit": 0.0, "formation_energy_with_spin_orbit_eV_per_atom": -1.117, "band_gap_with_spin_orbit_eV": 0.0, "states_at_fermi_level_with_spin_orbit_per_eV_per_atom": 0.71, "dimensions_of_bonding": 3, "is_polar": false, "nearest_neighbours_Å": {"Ce–Sb": 3.37}, "neighbours": {"Ce": "8 Sb at 3.37 Å and 2 Ce at 3.48 Å", "Sb": "8 Ce at 3.37 Å and 2 Sb at 3.48 Å"}, "lowest_mixture_of_other_formulas": [{"formula": "Ce4Sb3", "space_group": "I-43d", "share_of_atoms": 0.5, "formation_energy_eV_per_atom": -1.215, "structure_is_from": "the Materials Project"}, {"formula": "Ce3Sb4", "space_group": "I-43d", "share_of_atoms": 0.5, "formation_energy_eV_per_atom": -1.098, "structure_is_by_analogy": true}], "energy_above_that_mixture_meV_per_atom": 38}, "measured": ["Measured on CeSb (Fm-3m): Sommerfeld coefficient 6.5 mJ/(K²·mol of atoms) (in 10 T magnetic field, estimated from 2-5 K data, specific heat).", "Measured on CeSb (NaCl type, Fm-3m): Sommerfeld coefficient 10 mJ/(K²·mol of atoms).", "Measured on CeSb (Fm-3m): band gap 0 eV (a metal, no gap).", "Measured on CeSb (Fm-3m): formation enthalpy -252 kJ/mol, or -1.306 eV/atom (calorimetry).", "Measured on CeSb (Fm-3m): formation enthalpy -252 kJ/mol (calorimetry).", "Measured on CeSb (field-aligned paramagnetic phase above the 1/3 plateau, Fm-3m): saturation moment per atom 1 μB (single crystal, SQUID magnetometry)."], "notes_on_the_results": {"notes": ["The crystal lies 245 meV per atom above another structure of this formula, one from the Materials Project in space group Fm-3m. That structure has a formation energy of −1.364 eV per atom and 33.5 Å³ per atom, and is listed with 2 atoms in its primitive cell. On its own mesh of k-points, that structure's gap is zero in r²SCAN+rVV10 (a full calculation may find another magnetic order, and a gap that differs by about 1 eV). The Materials Project or the COD lists a sample in that space group.", "The relaxed crystal is itself among the listed phases, one from the Materials Project, and the Materials Project or the COD lists a sample in its space group.", "The magnetic order is undecided, since the lowest states are too close to rank with confidence.", "In its magnetic order, a distortion strains the crystal by up to 0.4%, which is averaged out in the structure that is given.", "The search for the ground state has two passes, and its times and messages cover both. That descent is used where it ends clearly lower. The competing phases had no such descent, so a magnetic one may have a lower state too, which would raise the crystal against it.", "The filling of the orbitals can lower the symmetry, and so split sites and k-points that would be equivalent. The space group, polarity and names of k-points here are those of the structure with any slight distortion averaged out. To within 0.01 Å, the relaxed atoms themselves have the space group P2/m."], "on_the_method": {"known_error": "On compounds with a large volume per atom in our tests, it missed measured formation enthalpies by 0.06 eV per atom and volumes by 1.7% on average. Its competing phases and elements may have used any of our builds. Put on one zero, their energies agreed within 0.13 meV per atom in nine of ten, but about one magnetic run in fifty ended in another state."}}, "run_times": {"relaxation_and_ground_state": ["r²SCAN+rVV10 single point, 27 runs (spin-polarised): from 27 s (2 atoms, 160 k-points) to 7.3 min (8 atoms, 240 k-points, light settings) on 4 vCPUs (Intel Xeon), summing to 70 min.", "r²SCAN+rVV10 single point, 4 runs (8 atoms, spin-polarised, light settings): from 48 s (252 k-points) to 2.9 min (256 k-points) on 16 vCPUs (Intel Xeon), summing to 5.6 min.", "r²SCAN+rVV10 relaxation, 6 runs (spin-polarised): from 80 s (2 atoms, 1,620 k-points, 7 steps) to 16 min (4 atoms, 1,824 k-points, 8 steps) on 16 vCPUs (Intel Xeon), summing to 30 min.", "r²SCAN+rVV10 relaxation, 6 runs (spin-polarised, 7 steps): from 4.0 min (2 atoms, 1,620 k-points) to 22 min (2 atoms, 3,520 k-points) on 4 vCPUs (Intel Xeon), summing to 60 min.", "r²SCAN+rVV10 single point (2 atoms, 972 k-points, light settings): 10 s on 4 vCPUs (Intel Xeon).", "r²SCAN+rVV10 search for the lowest filling of the orbitals, 16 runs (spin-polarised): from 35 s (2 atoms, 960 k-points, light settings) to 2.6 min (4 atoms, 480 k-points, light settings) on 4 vCPUs (Intel Xeon), summing to 26 min.", "r²SCAN+rVV10 relaxation, 6 runs (spin-polarised): from 2.0 min (4 atoms, 336 k-points, 6 steps) to 9.1 min (2 atoms, 3,520 k-points, 5 steps) on 4 vCPUs (Intel Xeon), summing to 29 min.", "r²SCAN+rVV10 relaxation, 3 runs (4 atoms, 1,824 k-points, spin-polarised, 5 steps): 84 s to 7.5 min each on 16 vCPUs (Intel Xeon), summing to 11 min.", "r²SCAN+rVV10 single point (2 atoms, 924 k-points, light settings): 45 s on 4 vCPUs (Intel Xeon).", "r²SCAN+rVV10 single point with band energies (4 atoms, 1,824 k-points, bands at 512 k-points, spin-polarised): 5.8 min on 4 vCPUs (Intel Xeon).", "r²SCAN+rVV10 search for the lowest filling of the orbitals with band energies (4 atoms, 1,824 k-points, bands at 512 k-points, spin-polarised): 4.3 min on 4 vCPUs (Intel Xeon).", "r²SCAN+rVV10 single point with density of states (4 atoms, 1,372 k-points, spin-polarised): 8.0 min on 4 vCPUs (Intel Xeon).", "r²SCAN+rVV10 search for the lowest filling of the orbitals with density of states (4 atoms, 1,372 k-points, spin-polarised): 2.9 min on 4 vCPUs (Intel Xeon).", "r²SCAN+rVV10+SOC single point with density of states (4 atoms, 1,372 k-points): 16 min on 16 vCPUs (Intel Xeon).", "r²SCAN+rVV10+SOC search for the lowest filling of the orbitals with density of states (4 atoms, 1,372 k-points): 4.2 min on 16 vCPUs (Intel Xeon).", "Together these used 32 vCPU-hours."]}}